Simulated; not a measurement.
{"formula": "Zn2VWO6", "space_group": "P2_1/c", "property": "relaxed structure and formation energy", "method": {"name": "r²SCAN+U (U = 1 eV on V and 3 eV on W)", "program": "dft", "known_error": "On oxides and halides with a U in our tests, it missed measured formation enthalpies by 0.03 eV per atom and volumes by 1% on average. Its competing phases and elements may have used any of our builds. Put on one zero, their energies agreed within 0.13 meV per atom in nine of ten, but about one magnetic run in fifty ended in another state."}, "notes": ["A learned potential took the relaxation's first steps, and DFT finished it. No distortion of lower symmetry was looked for, except any that an order of spins or orbitals brings, so the crystal may be unstable against one.", "The values with spin–orbit coupling rest on a further run, with no atom moved and the spins started along c. All the others leave it out.", "The hull is built from a list of measured and predicted phases of these elements, in the same method. Most of those were relaxed by a learned potential and then loosely by DFT, which in a few left the potential's cell as it was.", "The energies of the metals with a U, and of O₂, F₂ and Cl₂, each have a shift that is fitted to measured formation enthalpies.", "A label such as O1 counts that element's sites, in the structure's order.", "The formation energy is relative to hcp Zn, V's fitted energy, W's fitted energy and O₂'s fitted energy.", "The relaxed crystal is itself among the listed phases, one from the Materials Project.", "The formation energy isn't corrected for spin–orbit coupling.", "The gap in r²SCAN+U may be too narrow, but a U on Mo or W can also open a gap in a crystal that is really a metal.", "The magnetic orders were compared without spin–orbit coupling, which is strong on W, and can change which is lowest.", "r²SCAN+U can choose the wrong magnetic order, or give one to a crystal that really has none."], "caution": "Some of these results are doubtful; see the notes after them.", "structure": {"cell": {"a": 5.198, "b": 5.182, "c": 9.258, "beta": 124.14}, "sites": [["Zn", "4e", 0.2594, 0.0274, 0.7469], ["V", "2a", 0, 0, 0], ["W", "2d", 0.5, 0, 0.5], ["O", "4e", 0.1049, 0.1783, 0.4342], ["O", "4e", 0.2738, 0.6853, 0.4353], ["O", "4e", 0.3669, 0.0848, 0.252]], "relaxed_in": "r²SCAN+U (U = 1 eV on V and 3 eV on W)", "before_relaxation": {"source": "a calculated one from the Alexandria database", "space_group": "P2_1/c", "cell": {"a": 5.265, "b": 5.284, "c": 9.422, "beta": 123.97}, "sites": [["Zn", "4e", 0.2614, 0.0229, 0.7489], ["V", "2a", 0, 0, 0], ["W", "2d", 0.5, 0, 0.5], ["O", "4e", 0.1122, 0.1713, 0.4387], ["O", "4e", 0.2618, 0.677, 0.4321], ["O", "4e", 0.3697, 0.0911, 0.256]]}}, "values": {"formation_energy_eV_per_atom": -2.001, "energy_above_hull_meV_per_atom": 90, "band_gap_eV": 1.02, "gap_is_direct": false, "least_direct_gap_eV": 1.24, "density_g_per_cm3": 7.43, "volume_Å3_per_atom": 10.32, "magnetic_order": "antiferromagnetic", "kind_of_order_is_decided_in_this_method": true, "net_moment_μB_per_formula_unit": 0.0, "band_gap_with_spin_orbit_eV": 1.0, "dimensions_of_bonding": 3, "is_polar": false, "nearest_neighbours_Å": {"W–O": 1.9, "V–O": 1.95, "Zn–O": 1.99}, "neighbours": {"Zn": "8 O (4 at 1.99 to 2.08 and 4 at 2.65 to 2.75 Å) [1 more O at 3.22 Å]", "V": "6 O (2 at 1.95, 2 at 2.06 and 2 at 2.07 Å) [VO₆ octahedron, angles 86 to 94°]", "W": "6 O (2 at 1.90, 2 at 2.01 and 2 at 2.04 Å) [WO₆ octahedron, angles 85 to 95°]", "O1": "1 V at 1.95 Å, 3 Zn (1 at 1.99, 1 at 2.65 and 1 at 2.75 Å) and 1 W at 2.01 Å", "O2": "1 W at 1.90 Å, 3 Zn (1 at 2.03, 1 at 2.68 and 1 at 2.74 Å) and 1 V at 2.06 Å", "O3": "2 Zn at 2.02 and 2.08 Å, 1 W at 2.04 Å and 1 V at 2.07 Å"}, "shortest_distances_of_other_pairs_Å": {"Zn–V": 3.1, "Zn–W": 3.12, "Zn–Zn": 3.58, "V–W": 3.67}, "lowest_mixture_of_other_formulas": [{"formula": "ZnWO4", "space_group": "P2/c", "share_of_atoms": 0.5, "formation_energy_eV_per_atom": -2.089, "structure_is_from": "the Materials Project"}, {"formula": "ZnV2O4", "space_group": "I4_1/a", "share_of_atoms": 0.35, "formation_energy_eV_per_atom": -2.34, "structure_is_from": "the Materials Project"}, {"formula": "ZnO", "space_group": "P6_3mc", "share_of_atoms": 0.133, "formation_energy_eV_per_atom": -1.71, "structure_is_from": "the Materials Project"}, {"formula": "W", "share_of_atoms": 0.017}], "energy_above_that_mixture_meV_per_atom": 90}, "notes_on_the_results": {"notes": ["Through its 8 O, Zn shares faces with 1 V and 1 W, edges with 4 Zn, 2 V and 2 W, and corners with 6 Zn, 1 V and 1 W. Through its 6 O, V shares faces with 2 Zn, edges with 4 Zn, and corners with 2 Zn and 6 W. Through its 6 O, W shares faces with 2 Zn, edges with 4 Zn, and corners with 2 Zn and 6 V.", "Another structure of this formula, one from the Materials Project in space group R3, lies 4 meV per atom below the crystal, which counts as a tie, and its volume is about 4% larger.", "The lowest calculated mixture of competing phases rests on the fitted energy of W, with which that metal's compounds are usually off by 0.1 eV for each of its atoms, and seldom by over 0.3. Alloys and other metal-rich compounds of W are left out in r²SCAN+U, and one of them might lower the mixture.", "Occupations of the d shells' natural orbitals, out of 1 for each spin, with U = 1 eV on V and 3 eV on W: V, majority 0.98, 0.97, 0.27, 0.21, 0.20 and minority 0.22, 0.18, 0.10, 0.07 × 2; W, majority 0.95, 0.39, 0.35, 0.34, 0.28 and minority 0.37, 0.34, 0.28, 0.25, 0.19.", "The electrons with a U may settle in several states, and this is the lowest that a search found in this cell.", "The band gap is indirect, from a point near k = (0.13, 0.31, −0.11) to Γ. The least direct gap lies at a point near k = (0.14, 0.2, −0.03). Here k is in the reciprocal axes of the conventional cell."]}, "run_times": {"relaxation_and_ground_state": ["The learned potential PET-OMat, first guess at the structure, which DFT may not use (20 atoms): 10 s on 4 vCPUs (AMD EPYC).", "r²SCAN+U single point, 5 runs (20 atoms): from 14 s (24 k-points, spin-polarised, light settings) to 28 s (48 k-points, spin-polarised) on 4 vCPUs (AMD EPYC), summing to 1.8 min.", "r²SCAN+U single point, 19 runs (spin-polarised): from 12 s (20 atoms, 96 k-points, light settings) to 37 s (40 atoms, 48 k-points, light settings) on 16 vCPUs (AMD EPYC), summing to 7.2 min.", "r²SCAN+U search for the lowest filling of the orbitals, 2 runs (20 atoms, 18 k-points, spin-polarised, light settings): 27 s to 5.2 min each on 4 vCPUs (AMD EPYC).", "r²SCAN+U relaxation, 2 runs (20 atoms, 96 k-points, spin-polarised): 27 s (7 steps) and 47 s (8 steps) on 16 vCPUs (AMD EPYC).", "r²SCAN+U single point with band energies, 4 runs (20 atoms, spin-polarised): from 12 s (36 k-points, bands at 19 k-points) to 41 s (200 k-points, bands at 154 k-points) on 16 vCPUs (AMD EPYC), summing to 2.0 min.", "r²SCAN+U+SOC single point with band energies (20 atoms, 36 k-points, bands at 19 k-points): 27 s on 16 vCPUs (AMD EPYC).", "Together these used 3.4 vCPU-hours."]}}